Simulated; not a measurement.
{"formula": "Sr2Cu2CoO2S2", "space_group": "I4/mmm", "property": "shifts of the vibrations at Γ with pressure", "method": {"name": "harmonic modes at Γ, from force constants by displacements in r²SCAN, in cells with 2% less and more volume, with the shape and atoms relaxed, in the same magnetic order", "program": "The DFT code, with our own scripts for the modes and their slopes", "known_error": "We haven't tested a magnet's slopes against measurement, but in 14 insulators without moments, half of 62 measured slopes, all under 10 cm⁻¹ per GPa, were met within 0.4."}, "notes": ["A Grüneisen parameter is −d ln ν/d ln V, and a slope is that times the frequency over the bulk modulus, both at zero pressure and 0 K.", "In our tests, two codes' Grüneisen parameters differed by up to 0.15 for lines above 170 cm⁻¹, and mostly by up to 0.4 for those from 90 to 150, and none under 90 was compared. For a line near 90 cm⁻¹ that pressure softens fast, they were −5.9 and −4.4.", "Polar modes are taken at their transverse frequencies.", "The magnetic order lowers the symmetry, and so splits some lines. Their means are given.", "The remaining notes are on the crystal's structure and ground state.", "r²SCAN can choose the wrong magnetic order, or give one to a crystal that really has none.", "r²SCAN puts the magnetic metals Cr, Fe and Co too low in energy beside many of their compounds, so this crystal's energy above the hull may be too high."], "caution": "Some of these results are doubtful; see the notes after them.", "values": {"highest_mode_slope_cm-1_per_GPa": 9.2, "highest_mode_gruneisen_parameter": 1.42, "least_gruneisen_parameter_of_modes_from_50_cm-1": 0.69, "modes": [{"frequency_cm-1": 66, "symmetry": "Eu", "allowed_in": "infrared", "gruneisen_parameter": 4.0, "slope_cm-1_per_GPa": 3.1, "kinetic_energy_and_motion": "Cu 65%, Sr 20%"}, {"frequency_cm-1": 70, "symmetry": "Eg", "allowed_in": "Raman", "gruneisen_parameter": 2.7, "slope_cm-1_per_GPa": 2.2, "kinetic_energy_and_motion": "Cu 82%"}, {"frequency_cm-1": 93, "symmetry": "B1g", "allowed_in": "Raman", "gruneisen_parameter": 3.5, "slope_cm-1_per_GPa": 3.8, "kinetic_energy_and_motion": "Cu 100%"}, {"frequency_cm-1": 100, "symmetry": "A2u", "allowed_in": "infrared", "gruneisen_parameter": 1.9, "slope_cm-1_per_GPa": 2.3, "kinetic_energy_and_motion": "Cu 44%, Co 30%"}, {"frequency_cm-1": 108, "symmetry": "Eg", "allowed_in": "Raman", "gruneisen_parameter": 2.2, "slope_cm-1_per_GPa": 2.7, "kinetic_energy_and_motion": "Sr 93%"}, {"frequency_cm-1": 151, "symmetry": "A2u", "allowed_in": "infrared", "gruneisen_parameter": 1.0, "slope_cm-1_per_GPa": 1.7, "kinetic_energy_and_motion": "Co 49%, Sr 45%"}, {"frequency_cm-1": 153, "symmetry": "Eu", "allowed_in": "infrared", "gruneisen_parameter": 3.3, "slope_cm-1_per_GPa": 5.9, "kinetic_energy_and_motion": "S 75%"}, {"frequency_cm-1": 155, "symmetry": "A2u", "allowed_in": "infrared", "gruneisen_parameter": 2.7, "slope_cm-1_per_GPa": 4.9, "kinetic_energy_and_motion": "S 65%, Cu 26%"}, {"frequency_cm-1": 172, "symmetry": "Eu", "allowed_in": "infrared", "gruneisen_parameter": 1.72, "slope_cm-1_per_GPa": 3.4, "kinetic_energy_and_motion": "Sr 41%, Co 37%"}, {"frequency_cm-1": 187, "symmetry": "A1g", "allowed_in": "Raman", "gruneisen_parameter": 1.2, "slope_cm-1_per_GPa": 2.6, "kinetic_energy_and_motion": "Sr 93%"}, {"frequency_cm-1": 202, "symmetry": "B2u", "allowed_in": "neither Raman nor infrared", "gruneisen_parameter": 1.4, "slope_cm-1_per_GPa": 3.3, "kinetic_energy_and_motion": "O 100%"}, {"frequency_cm-1": 229, "symmetry": "Eg", "allowed_in": "Raman", "gruneisen_parameter": 2.21, "slope_cm-1_per_GPa": 5.9, "kinetic_energy_and_motion": "S 86%"}, {"frequency_cm-1": 275, "symmetry": "A1g", "allowed_in": "Raman", "gruneisen_parameter": 1.14, "slope_cm-1_per_GPa": 3.6, "kinetic_energy_and_motion": "S 93%"}, {"frequency_cm-1": 323, "symmetry": "Eu", "allowed_in": "infrared", "gruneisen_parameter": 1.24, "slope_cm-1_per_GPa": 4.7, "kinetic_energy_and_motion": "O 83%, Co 17%"}, {"frequency_cm-1": 341, "symmetry": "A2u", "allowed_in": "infrared", "gruneisen_parameter": 0.69, "slope_cm-1_per_GPa": 2.7, "kinetic_energy_and_motion": "O 85%"}, {"frequency_cm-1": 556, "symmetry": "Eu", "allowed_in": "infrared", "gruneisen_parameter": 1.42, "slope_cm-1_per_GPa": 9.2, "kinetic_energy_and_motion": "O 91%; stretches Co–O"}], "bulk_modulus_GPa": 86, "percent_change_of_axes_for_1_percent_of_volume": {"a": 0.21, "c": 0.58}}, "structure": {"cell": {"a": 3.94, "c": 18.192}, "sites": [["Sr", "4e", 0, 0, 0.4076], ["Cu", "4d", 0, 0.5, 0.25], ["Co", "2a", 0, 0, 0], ["O", "4c", 0, 0.5, 0], ["S", "4e", 0, 0, 0.174]], "relaxed_in": "r²SCAN", "starting_structure": "a measured one from the Crystallography Open Database"}, "ground_state": {"method": "r²SCAN", "program": "dft", "energy_above_hull_meV_per_atom": 65, "magnetic_order": "antiferromagnetic"}, "notes_on_the_results": {"notes": ["Those differ slightly, which adds to the error of any difference between the runs, and can by itself fail a check.", "In frozen waves, with the same functional and other k-points, the mode nearest to the one at 323 cm⁻¹ lies at 338, so that frequency is doubtful.", "A separate calculation of its harmonic spectrum, by frozen waves, found no imaginary mode at its own wavevectors.", "The remaining notes are on the crystal's structure and ground state.", "In its magnetic order, a distortion strains the crystal by up to 0.9%, which is averaged out in the structure that is given.", "Without a U, the gap in r²SCAN of a compound with moments on an open d shell can be several times too narrow."]}, "run_times": {"this_property": ["r²SCAN relaxation in a fixed cell, 6 runs (18 atoms, 128 k-points, spin-polarised): from 20 s (1 step) to 43 s (4 steps) on 16 vCPUs (AMD EPYC), summing to 2.9 min.", "r²SCAN finite-difference Γ-point phonons with their ground state, 2 runs (18 atoms, 120 k-points, spin-polarised): 12 to 13 min each on 16 vCPUs (AMD EPYC).", "r²SCAN finite-difference Γ-point phonons with their ground state (18 atoms, 120 k-points, spin-polarised): 32 min on 16 vCPUs (Intel Xeon).", "Together these used 16 vCPU-hours."]}}